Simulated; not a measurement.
{"material": "amorphous SiO₂/largely crystalline HfO₂ with an oxide layer of 75% Mg and 25% Y", "family": "dipole layers between amorphous silica and largely crystalline hafnia", "design": {"dopant": "Mg", "codopant": "Y", "share": 25}, "added_cations_1e14_per_cm2": {"Mg": 5.44, "Y": 1.81}, "method": "Learned potentials made this structure. NEP89 quenched the two films, and PET-MAD relaxed them, and then, with every mass set to 25 u, melted the middle of the stack at 5000 K, held it at 3200 K for 4.5 ps, cooled it to 1400 K in 9 ps and then to 100 K, and relaxed it. r²SCAN at 500 eV (PAW, Γ point, dipole correction) then relaxed it for up to 12 steps, towards 0.12 eV/Å. Atoms tagged 0 stayed where the potentials put them, and those tagged 2 moved as one body. The undoped stacks' and crystalline oxides' values were calculated beforehand in the DFT code, with the same PAW files. A threshold shift is the vacuum step of a blank, which is the same stack with a layer of HfO₂, less this stack's.", "check_against_measurements": "This method missed its check: for six elements, differences between mean shifts were 0.32 V off, where 0.25 was allowed and predicting no change gives 0.44. That supports a large change's direction, and not its size. The other quantities are unchecked. Measured with Y alone, in other stacks: −0.14 V for 0.1 nm of its oxide, and −0.22 V for 0.7 nm (Zheng et al., IEEE Transactions on Electron Devices, 2022).", "limits": "There is no silicon channel, gate metal or fixed charge, and the layer was put at the interface by hand. The potentials have no explicit long-range electrostatics. PET-MAD's energies favour large dipoles more than r²SCAN's do, so it probably exaggerates differences between layers. The slab's free faces can set its gap. The melt's height is fixed by an assumed volume for each oxide, which the added thickness mostly repeats.", "note": "This is one small glass. Its step scatters from glass to glass by 0.6 to 1.2 V, depending on the layer, so only the mean of many is a prediction. A state's shares are as the DFT code divides it among the atoms, and another division would give other shares.", "zero_of_the_shifts": "The blank only adds HfO₂ to HfO₂, which should shift nothing, yet its vacuum step lies 0.26 ± 0.05 V from that of the stack with no layer, for an unknown cause. So the zero of these shifts is unsure by about that much, and those from the blank were mostly more negative than the measured ones.", "threshold_shift_of_all_cells_V": {"mean": -0.3, "standard_error": 0.068, "cells": 128, "mean_from_the_stack_with_no_layer": -0.035}, "r2SCAN": {"vacuum_step_hafnia_less_silica_eV": -1.082, "slab_gap_eV": 3.935, "highest_filled_state_shares": {"O": 0.94, "Si": 0.01, "Hf": 0.03, "Mg": 0.02, "Y": 0.0}, "lowest_empty_state_shares": {"O": 0.4, "Si": 0.0, "Hf": 0.59, "Mg": 0.01, "Y": 0.0}, "threshold_shift_V": -0.613, "largest_force_left_eV_per_angstrom": 0.095, "dopants": {"Mg": {"effective_coordination_number": 4.38, "oxygen_bond_angstrom": 2.076, "share_of_its_oxygens_on_Si": 0.26, "share_of_its_oxygens_on_Hf": 0.91}, "Y": {"effective_coordination_number": 5.33, "oxygen_bond_angstrom": 2.293, "share_of_its_oxygens_on_Si": 0.62, "share_of_its_oxygens_on_Hf": 0.77}}, "Si_O_Si_bridges": 40, "oxygens_on_one_Si": 16, "O_O_bonds": 0}, "structure_from_the_learned_potentials": {"cell_angstrom": [10.5, 10.5, 28.0], "elements": "O O O O O Si Si O O O O O O O Si O O Si O O O Si Si Si Si O O Si O O O Si O Si O O O O O O O Si O O O Si O Si O O Si Si O O Si O Si O O Si Si O O O Si O Si O O Si O Si O O O O Hf Hf O Hf Hf O O O O O O O O Hf O O Hf Hf O Hf O Hf Hf O O O Hf O Hf Hf O Hf O Hf O O O O Hf O Hf Hf O Hf O Hf O Hf O O O O O O O O O O O O O O O Hf Hf Hf O O Mg Y O Y O O Mg O O Mg O Mg Mg O O O Mg", "tags": "00010000110000011110000101110100111110010010011010111110110100111001111021121221221111122221212221111121122211212212122211121112221211222121211211111111111111111", "positions_angstrom": [[8.595, 2.858, 5.092], [7.49, 2.323, 7.402], [4.572, 2.184, 7.686], [5.394, 7.025, 12.161], [8.938, 7.068, 8.343], [7.246, 3.088, 5.993], [4.482, 1.883, 6.097], [7.182, 4.684, 6.276], [7.861, 3.139, 11.864], [4.976, 0.178, 9.287], [0.291, 10.341, 7.756], [3.583, 8.041, 5.64], [9.866, 8.601, 6.05], [5.073, 6.066, 6.204], [10.054, 2.414, 5.694], [10.015, 4.574, 11.602], [1.445, 6.291, 12.141], [4.847, 1.816, 9.205], [1.997, 3.848, 11.444], [5.875, 2.416, 5.413], [7.478, 7.368, 6.242], [3.532, 6.531, 6.244], [8.811, 2.454, 8.324], [1.025, 7.572, 13.073], [6.568, 6.095, 6.779], [8.921, 3.616, 9.396], [2.78, 9.876, 10.486], [3.836, 4.223, 15.439], [2.935, 6.519, 7.765], [3.559, 4.852, 9.637], [10.207, 0.818, 5.356], [3.209, 9.513, 6.228], [2.241, 4.404, 15.124], [10.107, 9.884, 11.822], [10.213, 8.422, 12.545], [3.63, 0.185, 13.005], [8.856, 1.107, 9.247], [2.65, 5.409, 5.43], [6.499, 6.269, 8.4], [3.616, 2.258, 10.163], [4.184, 0.282, 5.852], [2.167, 3.931, 5.971], [1.059, 5.581, 9.633], [8.343, 9.506, 7.869], [10.048, 2.59, 7.304], [7.697, 6.711, 9.405], [4.963, 4.782, 14.394], [9.527, 10.202, 8.766], [7.914, 5.599, 10.547], [0.786, 3.398, 5.268], [3.505, 3.732, 10.828], [2.477, 10.006, 12.09], [9.894, 9.569, 10.206], [4.649, 8.217, 9.894], [0.973, 5.069, 11.199], [2.064, 4.099, 7.606], [3.839, 9.488, 9.323], [2.291, 8.556, 12.798], [1.741, 9.798, 5.632], [8.62, 4.182, 10.89], [8.673, 8.107, 7.074], [3.147, 9.31, 7.83], [8.873, 0.322, 12.339], [6.026, 9.575, 11.872], [5.779, 8.1, 11.093], [3.262, 2.797, 5.567], [2.335, 5.307, 8.676], [7.201, 8.0, 10.26], [6.198, 2.392, 9.794], [7.581, 4.397, 15.909], [0.993, 0.19, 12.098], [0.245, 10.005, 6.166], [3.985, 2.824, 22.841], [6.127, 7.887, 17.373], [7.073, 5.903, 15.632], [1.543, 2.823, 22.902], [8.336, 1.661, 13.979], [2.692, 4.572, 22.476], [9.193, 8.072, 20.887], [8.539, 1.312, 18.74], [0.104, 6.322, 21.377], [9.233, 9.827, 22.838], [5.427, 6.261, 19.295], [2.721, 6.711, 18.838], [5.738, 8.754, 14.932], [5.553, 9.562, 19.262], [3.076, 2.536, 18.358], [9.233, 2.827, 22.84], [6.791, 2.824, 22.895], [2.691, 1.072, 22.475], [6.472, 1.075, 21.077], [8.123, 5.94, 18.609], [7.938, 4.574, 22.469], [2.114, 6.478, 16.006], [1.543, 9.821, 22.9], [0.106, 2.824, 21.372], [9.195, 1.081, 20.884], [9.777, 4.689, 18.548], [1.893, 1.046, 18.946], [4.65, 0.209, 16.701], [1.074, 4.803, 17.483], [9.539, 1.358, 17.125], [2.692, 8.071, 22.478], [1.522, 0.708, 16.995], [5.284, 6.912, 15.641], [5.354, 6.325, 21.367], [6.468, 4.575, 21.078], [7.939, 8.073, 22.47], [7.274, 0.301, 15.065], [6.554, 9.856, 16.816], [3.945, 1.075, 20.89], [3.65, 7.917, 16.736], [6.792, 6.325, 22.893], [3.985, 9.827, 22.847], [1.266, 8.033, 18.87], [3.943, 8.078, 20.891], [4.437, 8.018, 18.688], [7.942, 1.075, 22.467], [1.22, 1.073, 21.086], [0.107, 9.822, 21.371], [0.058, 6.448, 19.317], [6.619, 4.614, 18.851], [3.967, 5.241, 16.773], [5.354, 2.824, 21.369], [9.096, 4.263, 16.575], [0.976, 8.302, 16.94], [0.308, 2.634, 19.212], [1.218, 4.575, 21.09], [1.545, 6.322, 22.908], [3.988, 6.325, 22.844], [0.257, 9.962, 19.24], [6.793, 9.825, 22.895], [8.326, 9.534, 17.909], [2.794, 9.57, 18.779], [9.19, 4.58, 20.885], [3.941, 4.578, 20.888], [9.233, 6.324, 22.849], [8.2, 3.266, 18.987], [1.22, 8.069, 21.089], [4.964, 2.118, 17.478], [5.354, 9.825, 21.372], [5.478, 10.307, 13.659], [6.427, 3.811, 16.989], [6.47, 8.075, 21.079], [2.82, 4.679, 18.69], [7.12, 0.948, 10.982], [3.505, 6.789, 14.574], [0.607, 2.81, 16.189], [6.762, 1.16, 17.81], [6.29, 1.508, 12.967], [7.743, 7.886, 18.957], [0.841, 7.059, 14.572], [5.415, 3.034, 19.281], [10.25, 9.99, 17.171], [4.565, 4.119, 11.942], [4.084, 5.858, 12.897], [6.062, 3.564, 13.095], [10.12, 2.037, 14.492], [4.191, 2.683, 15.729], [7.498, 3.42, 14.596], [2.875, 9.754, 16.711]]}, "structure_after_r2SCAN": {"cell_angstrom": [10.5, 10.5, 28.0], "elements": "O O O O O Si Si O O O O O O O Si O O Si O O O Si Si Si Si O O Si O O O Si O Si O O O O O O O Si O O O Si O Si O O Si Si O O Si O Si O O Si Si O O O Si O Si O O Si O Si O O O O Hf Hf O Hf Hf O O O O O O O O Hf O O Hf Hf O Hf O Hf Hf O O O Hf O Hf Hf O Hf O Hf O O O O Hf O Hf Hf O Hf O Hf O Hf O O O O O O O O O O O O O O O Hf Hf Hf O O Mg Y O Y O O Mg O O Mg O Mg Mg O O O Mg", "tags": "00010000110000011110000101110100111110010010011010111110110100111001111021121221221111122221212221111121122211212212122211121112221211222121211211111111111111111", "positions_angstrom": [[8.595, 2.858, 5.092], [7.49, 2.323, 7.402], [4.572, 2.184, 7.686], [5.435, 6.993, 12.146], [8.938, 7.068, 8.343], [7.246, 3.088, 5.993], [4.482, 1.883, 6.097], [7.182, 4.684, 6.276], [8.002, 3.048, 11.742], [5.0, 0.146, 9.255], [0.291, 10.341, 7.756], [3.583, 8.041, 5.64], [9.866, 8.601, 6.05], [5.073, 6.066, 6.204], [10.054, 2.414, 5.694], [9.988, 4.735, 11.579], [1.623, 6.258, 12.037], [4.84, 1.787, 9.194], [1.862, 3.748, 11.305], [5.875, 2.416, 5.413], [7.478, 7.368, 6.242], [3.532, 6.531, 6.244], [8.811, 2.454, 8.324], [1.082, 7.512, 12.982], [6.568, 6.095, 6.779], [8.978, 3.663, 9.337], [2.796, 9.891, 10.477], [4.029, 4.31, 15.095], [2.935, 6.519, 7.765], [3.525, 4.822, 9.655], [10.207, 0.818, 5.356], [3.209, 9.513, 6.228], [2.45, 4.389, 14.737], [10.099, 9.794, 11.744], [10.25, 8.317, 12.43], [3.522, 0.27, 13.033], [8.862, 1.105, 9.247], [2.65, 5.409, 5.43], [6.499, 6.269, 8.4], [3.56, 2.186, 10.101], [4.184, 0.282, 5.852], [2.167, 3.931, 5.971], [1.037, 5.615, 9.581], [8.343, 9.506, 7.869], [10.048, 2.59, 7.304], [7.681, 6.733, 9.411], [5.164, 4.993, 14.133], [9.527, 10.202, 8.766], [7.855, 5.576, 10.519], [0.786, 3.398, 5.268], [3.402, 3.637, 10.783], [2.456, 10.03, 12.072], [9.914, 9.479, 10.137], [4.633, 8.182, 9.887], [0.97, 5.079, 11.133], [2.064, 4.099, 7.606], [3.844, 9.467, 9.321], [2.296, 8.567, 12.758], [1.741, 9.798, 5.632], [8.656, 4.201, 10.833], [8.673, 8.107, 7.074], [3.147, 9.31, 7.83], [8.836, 0.213, 12.189], [5.85, 9.614, 11.858], [5.749, 8.138, 11.12], [3.262, 2.797, 5.567], [2.335, 5.307, 8.676], [7.184, 8.032, 10.269], [6.177, 2.356, 9.81], [7.781, 4.553, 15.517], [0.946, 0.149, 12.044], [0.245, 10.005, 6.166], [4.165, 2.961, 22.396], [6.346, 7.94, 16.977], [7.313, 6.058, 15.237], [1.723, 2.96, 22.457], [8.452, 1.792, 13.631], [2.873, 4.71, 22.031], [9.373, 8.21, 20.442], [8.716, 1.446, 18.324], [0.284, 6.459, 20.932], [9.414, 9.965, 22.393], [5.581, 6.365, 18.871], [2.867, 6.843, 18.276], [6.034, 8.846, 14.563], [5.734, 9.707, 18.762], [3.31, 2.583, 17.863], [9.413, 2.964, 22.395], [6.972, 2.962, 22.45], [2.872, 1.21, 22.03], [6.653, 1.212, 20.632], [8.322, 6.042, 18.19], [8.119, 4.711, 22.024], [2.29, 6.541, 15.815], [1.723, 9.958, 22.456], [0.286, 2.962, 20.927], [9.375, 1.218, 20.439], [9.992, 4.799, 18.114], [2.068, 1.172, 18.482], [4.874, 0.325, 15.981], [1.289, 4.911, 17.08], [9.72, 1.504, 16.729], [2.872, 8.208, 22.033], [1.69, 0.837, 16.532], [5.496, 7.032, 15.142], [5.534, 6.462, 20.922], [6.648, 4.712, 20.633], [8.119, 8.211, 22.025], [7.458, 0.466, 14.82], [6.788, 9.907, 16.473], [4.125, 1.212, 20.445], [3.903, 8.071, 16.311], [6.972, 6.462, 22.448], [4.166, 9.964, 22.402], [1.445, 8.208, 18.444], [4.124, 8.216, 20.446], [4.641, 8.124, 18.229], [8.122, 1.212, 22.022], [1.401, 1.211, 20.641], [0.288, 9.959, 20.926], [0.247, 6.603, 18.865], [6.812, 4.751, 18.436], [4.099, 5.23, 16.488], [5.535, 2.962, 20.924], [9.297, 4.387, 16.169], [1.203, 8.487, 16.519], [0.523, 2.792, 18.787], [1.399, 4.712, 20.645], [1.725, 6.459, 22.463], [4.168, 6.462, 22.399], [0.441, 10.106, 18.802], [6.973, 9.962, 22.45], [8.559, 9.621, 17.488], [2.99, 9.723, 18.326], [9.37, 4.718, 20.44], [4.121, 4.716, 20.443], [9.414, 6.461, 22.404], [8.389, 3.38, 18.569], [1.401, 8.206, 20.644], [5.212, 2.249, 17.023], [5.534, 9.963, 20.927], [5.409, 10.577, 13.744], [6.627, 3.944, 16.591], [6.65, 8.213, 20.634], [3.093, 4.762, 18.287], [7.035, 0.753, 10.873], [3.567, 6.827, 14.316], [0.802, 2.934, 15.693], [6.916, 1.237, 17.452], [6.278, 1.568, 12.777], [8.003, 7.962, 18.511], [0.862, 6.922, 14.439], [5.584, 3.175, 18.836], [10.434, 10.142, 16.706], [4.424, 4.025, 11.924], [3.982, 5.865, 12.658], [6.074, 3.597, 12.907], [10.257, 2.152, 14.058], [4.524, 2.78, 15.227], [7.63, 3.546, 14.257], [3.039, 9.869, 16.235]]}, "run_times": ["melt and quench of 2 cells with the learned potential PET-MAD, 64 runs (161 atoms): 2,203 to 5,291 s each on 4 vCPUs (AMD EPYC, Intel Xeon).", "r²SCAN relaxation, 128 runs (161 atoms): 107 to 1,640 s each on 16 vCPUs (AMD EPYC, Intel Xeon).", "HSE06 single point, 4 runs (161 atoms): 355 to 599 s each on 16 vCPUs (AMD EPYC)."]}